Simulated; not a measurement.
{"property": "core-level binding energies and their shifts (XPS)", "molecule": "HfCp2Cl2", "molecule_name": "dichlorobis(cyclopentadienyl)hafnium", "structure_from": "One conformer of a single free molecule, which r²SCAN+rVV10 in our DFT code relaxed from the learned potential OrbMol's. Some such vapours are largely dimers, and some of these compounds may never have been made.", "series": ["Core levels of compounds of Hf, as free molecules, changing the ligands", "Core levels of the compounds MCp2Cl2, as free molecules, changing the central atom M"], "definition": "A binding energy is the energy that takes one electron out of that atom's core shell, with the other electrons relaxed and the nuclei held, as in the main line of an X-ray photoelectron spectrum (XPS). It counts from the vacuum level. A shift is this line less the other, so that a positive one is a higher binding energy. Its initial-state part is the change in the depth of the shell's Kohn–Sham level without a hole, and its final-state part is the rest, which is negative where the hole is better screened. Satellites, multiplets and vibrations are left out.", "method": "Plane-wave PAW DFT in VASP 6.6.1, in r²SCAN, HSE06, RPBE and PBEsol, all on that one structure, with a cutoff of 450 eV, real-space projectors, Gaussian smearing of 0.05 eV and a cube 17 Å wide, with the Coulomb kernel cut off. The PAW files are Hf_sv_GW, C, H and Cl_GW. Each energy is the difference of two self-consistent total energies, with and without the hole (ΔSCF). The hole is spherical and has no spin, and the rest of the core is frozen. The runs have no spin. The electron leaves the molecule. With a hole the bands' fillings are held, with few or no empty bands, so VASP's warnings of too few bands and of their order are expected. The energy is minimised until a step gains under 3 meV, or for at most 40 steps (twice, if those still gain over 30), in PBEsol from the ground state's orbitals, and then in each other functional from the last one's. That aims at the state which grows out of the ground state, though where the hole pulls an empty level down, electrons can drift into it. Charges are Bader's, from critic2, and count the hole's own. They're only a rough guide to a shift, since a hole makes its atom's basin swell, and the border between two atoms of one element moves easily.", "scale": "The calculation gives only differences, so each functional is made to match one measured line of each element, which no shift depends on: Hf 4f7/2 at 14.2 eV from the Fermi level in hafnium (as given by the X-Ray Data Booklet), with HSE06 made to match r²SCAN on HfCl4 gas instead; C 1s at 290.84 eV in CH4 gas (as given by Wang and Chong, 2025); Cl 2p3/2 at 207.39 eV in HCl gas (as given by Beach, 1985). ", "known_errors": "Our lab check was on free molecules. r²SCAN missed 90 measured shifts between two gases or two atoms of one by 0.14 eV on average, or 7% of their mean size (HSE06 by 0.16 eV, RPBE by 0.21 eV and PBEsol by 0.17 eV), and by 0.8 at most, and had the right sign in 86 of the 86 of 0.2 eV or more. That met our own marks. It didn't cover all of this molecule's elements. A transition metal's own line in a compound is less sure: r²SCAN missed 6 measured shifts of Ti, Cr, Fe and Co between gases by 0.45 eV on average, or 18% (HSE06 by 0.30 eV). The scale of Hf is set in a metallic crystal, and carries over to other materials less well. On such scales r²SCAN's binding energies of gases were off from measurements by -0.1 to +0.1 eV for Sn, -1.2 to -0.3 eV for Ti, -1.1 to -0.3 eV for Cr, +0.3 to +0.4 eV for Fe and +0.2 to +0.9 eV for Co (at most 0.3%), and no other element was tested. A distance between such a line and another element's has that error too, and shifts between like compounds should be surer. On the molecules by which we chose the PAW files, r²SCAN's shifts differed on average from those of all-electron PySCF, whose whole core relaxes, by 0.04 eV for Hf (2%; 3 molecules; 0.25 eV in the final-state part alone), 0.05 eV for C (1%; 10 molecules; 0.03 eV in the final-state part alone) and 0.09 eV for Cl (3%; 7 molecules; 0.03 eV in the final-state part alone). A line also depends on its structure: bonds 0.02 Å shorter moved one molecule's Hf 4f by 0.22 eV.", "lines": [{"line": "Hf 4f7/2", "atom": "Hf1", "which_is": "Hf bonded to 2 Cl and 10 C", "atoms_like_it_with_itself": 1, "bond_lengths_ang": {"Cl": [2.4, 2.4], "C": "2.48 to 2.53"}, "binding_energy_eV": {"r²SCAN": 22.21, "HSE06": 22.08, "RPBE": 21.94, "PBEsol": 21.95}, "shifts": [{"from": "free HfCl4's Hf bonded to 4 Cl", "eV": {"r²SCAN": -2.06, "HSE06": -2.19, "RPBE": -1.97, "PBEsol": -1.94}, "initial-state_part_in_r²SCAN_eV": -1.47, "final-state_part_in_r²SCAN_eV": -0.59}], "in_r²SCAN": {"bader_charge_without_and_with_the_hole_e": [2.19, 2.08]}}, {"line": "C 1s", "atom": "C2", "which_is": "C bonded to H, 2 C and Hf", "atoms_like_it_with_itself": 10, "bond_lengths_ang": {"H": [1.08], "C": [1.41, 1.42], "Hf": [2.51]}, "binding_energy_eV": {"r²SCAN": 290.55, "HSE06": 290.62, "RPBE": 290.43, "PBEsol": 290.62}, "shifts": [{"from": "free CH4's C bonded to 4 H", "eV": {"r²SCAN": -0.3, "HSE06": -0.22, "RPBE": -0.41, "PBEsol": -0.22}, "initial-state_part_in_r²SCAN_eV": 1.33, "final-state_part_in_r²SCAN_eV": -1.63}], "in_r²SCAN": {"bader_charge_without_and_with_the_hole_e": [-0.17, -1.27], "range_of_the_like_atoms'_initial-state_shifts_from_this_one_eV": [-0.15, 0.11]}}, {"line": "Cl 2p3/2", "atom": "Cl3", "which_is": "Cl bonded to Hf", "atoms_like_it_with_itself": 2, "bond_lengths_ang": {"Hf": [2.4]}, "binding_energy_eV": {"r²SCAN": 204.2, "HSE06": 204.18, "RPBE": 204.14, "PBEsol": 204.28}, "shifts": [{"from": "free HCl's Cl bonded to H", "eV": {"r²SCAN": -3.19, "HSE06": -3.21, "RPBE": -3.25, "PBEsol": -3.11}, "initial-state_part_in_r²SCAN_eV": -1.52, "final-state_part_in_r²SCAN_eV": -1.67}], "in_r²SCAN": {"bader_charge_without_and_with_the_hole_e": [-0.65, 0.06]}}], "agreement_of_the_functionals": {"shifts_whose_sign_they_agree_on": 3, "shifts_whose_sign_they_disagree_on": 0, "their_mean_span": "0.19 eV, or 10% of the shifts' mean size"}, "structure": {"about": "In Å. The atoms with lines are numbered.", "atoms": ["Hf1 0.00 0.00 0.00", "C2 1.84 0.54 -1.62", "Cl3 1.05 1.74 1.26", "C 1.11 -1.97 1.03", "C 0.61 -1.22 2.12", "C -0.79 -1.23 2.05", "C -1.17 -2.01 0.93", "C 0.00 -2.47 0.30", "H 2.15 -2.15 0.81", "H 1.21 -0.69 2.84", "H -1.46 -0.70 2.71", "H -2.19 -2.18 0.60", "H 0.04 -3.10 -0.58", "C 1.43 -0.78 -1.89", "C 0.09 -0.73 -2.37", "C -0.30 0.63 -2.43", "C 0.77 1.41 -1.95", "H 2.79 0.83 -1.20", "H 2.02 -1.67 -1.75", "H -0.51 -1.58 -2.67", "H -1.26 0.99 -2.73", "H 0.76 2.48 -1.81", "Cl -2.24 0.86 0.00"]}, "run_times": ["the ground state of a molecule in VASP, in PBEsol and then RPBE and then r²SCAN and then HSE06 (23 atoms): 375 s on 16 vCPUs (AMD EPYC).", "a core hole of a molecule in VASP, in PBEsol and then RPBE and then r²SCAN and then HSE06, 3 runs (23 atoms): 274 to 383 s each on 16 vCPUs (AMD EPYC)."]}